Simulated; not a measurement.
{"formula": "Ni3Cu", "space_group": "Pm-3m", "property": "lattice thermal conductivity", "of": {"temperature_K": 600}, "method": {"name": "the phonons' Boltzmann equation with three-phonon, four-phonon and isotope scattering but none by electrons or spins, and wave-like tunnelling between branches, on forces from r²SCAN", "program": "The DFT code, phono3py 4.13 and FourPhonon 1.3, with our own scripts for the force constants", "known_error": "In our test on six metals, against the lattice's part in published calculations that have the electrons' scattering, three came within 15% and three were about 2 to 4 times too high, and four carbides and nitrides that we checked for their high values were 4 to 9 times too high."}, "notes": ["The conductivity is the ordered model's. Scattering by disorder is left out, so the disordered alloy's may be several times lower, above all where it mixes unlike masses.", "The conductivity is a mean over directions, for the perfect lattice as it is at 0 K, whether or not that survives to this temperature.", "The force constants were fitted to the forces in 72 randomly displaced supercells, without the long-range forces of Born charges, which need a gap.", "The forces are those of the ferromagnetic state that was calculated, at 0 K. Heat that the spins carry is left out, and so is their scattering of phonons. That scattering would lower the lattice's part, above all where the spins are disordered.", "In r²SCAN the crystal has no gap, or one of under 0.1 eV. Heat that electrons carry, which is most of a good metal's, is left out, and so is their scattering of phonons. In our test, InAs, InSb and black phosphorus, whose calculated gaps are under 0.1 eV, came within 13% of their measured conductivities. Cu, TiC and θ-TaN came within 15% of the lattice's part in published calculations that have that scattering, but W was 4 times as high. Al was about 2 to 3.5 times as high as published even without it. TiN, HfN, TaC and NbC, which were checked for their high values, were 4 to 9 times as high as published lattice parts.", "The strongest bonds set the cubic forces' share, which says little of a loosely held atom.", "The carriers' medians are weighted by the heat that each mode carries, and that of the free path needn't be the product of the other two. These medians follow whichever modes still carry the heat, so more scattering can raise them.", "Branches are counted from the lowest at each wavevector.", "The phonons' mesh has 3,375 wavevectors, and a listed mode's share of the heat is that of all its equivalent wavevectors together. The modes nearest Γ also stand for the longer waves that the mesh misses, so their shares, and those of the lowest frequencies, depend on the mesh. The four-phonon rates are sampled at random, so the lifetime and share of a mode that is scattered mostly that way can be far off.", "Tunnelling between branches is in the conductivity, and is left out of the shares of the heat and of the medians. Tunnelling isn't calculated again for any figure in grains, with one isotope or without four-phonon scattering.", "The grains' walls are taken to scatter every phonon.", "The heat capacity and the diffusivity too are the vibrations' alone.", "The supercells' electrons are smeared by 0.2 eV, which weakens any anomaly that comes from the Fermi surface.", "Wavevectors q are in the reciprocal axes of the conventional cell.", "The remaining notes are on the crystal's structure and ground state.", "r²SCAN can give a metal moments that are too large, or that the real one lacks, and can choose the wrong order."], "caution": "The crystal's structure or ground state is in some doubt; see the notes after the results.", "values": {"conductivity_W_per_m_K": 11, "isotopically_pure_conductivity_W_per_m_K": 11, "conductivity_in_100_nm_grains_W_per_m_K": 9.7, "lattice_thermal_diffusivity_mm2_per_s": 2.9, "isochoric_heat_capacity_MJ_per_m3_K": 3.79, "heat_carriers": {"median_free_path_nm": 5.9, "median_speed_km_per_s": 2.8, "median_lifetime_ps": 2.1, "percent_of_heat_capacity_that_carries_half_the_heat": 11}, "frequency_below_which_heat_is_carried_cm-1": {"50%": 159, "90%": 221}, "percent_of_heat_by_frequency_cm-1": {"0 to 25": 2, "25 to 50": 7, "50 to 75": 7, "75 to 100": 7, "100 to 125": 10, "125 to 150": 13, "150 to 175": 17, "175 to 200": 18, "200 to 225": 12, "225 to 250": 5, "over 250": 3}, "percent_of_heat_by_branch": {"1": 16, "2": 15, "3": 25, "4": 7, "5": 9, "6": 7, "7 to 12": 20}, "modes_that_carry_the_most_heat": [{"branch": 3, "at": "q = (1/15, 0, 0)", "equivalent_wavevectors": 6, "frequency_cm-1": 34, "speed_km_per_s": 5.3, "lifetime_ps": 42, "percent_of_heat": 3.6}, {"branch": 3, "at": "q = (1/15, 1/15, 0)", "equivalent_wavevectors": 12, "frequency_cm-1": 55, "speed_km_per_s": 6.0, "lifetime_ps": 9.3, "percent_of_heat": 1.7}, {"branch": 3, "at": "q = (1/5, 2/15, 1/15)", "equivalent_wavevectors": 48, "frequency_cm-1": 139, "speed_km_per_s": 5.3, "lifetime_ps": 2.4, "percent_of_heat": 1.1}, {"branch": 3, "at": "q = (2/15, 1/15, 0)", "equivalent_wavevectors": 24, "frequency_cm-1": 83, "speed_km_per_s": 5.7, "lifetime_ps": 3.7, "percent_of_heat": 1.0}, {"branch": 1, "at": "q = (2/15, 1/15, 0)", "equivalent_wavevectors": 24, "frequency_cm-1": 39, "speed_km_per_s": 3.7, "lifetime_ps": 8.3, "percent_of_heat": 0.9}, {"branch": 3, "at": "q = (4/15, 2/15, 1/15)", "equivalent_wavevectors": 48, "frequency_cm-1": 162, "speed_km_per_s": 4.8, "lifetime_ps": 2.4, "percent_of_heat": 0.9}, {"branch": 5, "at": "q = (4/15, 1/5, 2/15)", "equivalent_wavevectors": 48, "frequency_cm-1": 192, "speed_km_per_s": 4.4, "lifetime_ps": 2.7, "percent_of_heat": 0.8}, {"branch": 1, "at": "q = (1/15, 0, 0)", "equivalent_wavevectors": 6, "frequency_cm-1": 24, "speed_km_per_s": 3.7, "lifetime_ps": 19, "percent_of_heat": 0.8}], "heat_capacity_weighted_anharmonic_linewidth_percent_of_frequency": 1.9, "cubic_forces_at_classical_thermal_displacements_percent_of_harmonic": 22, "four_phonon_percent_of_heat_carrying_phonons_scattering": 24, "tunnelling_percent_of_conductivity": 3}, "structure": {"cell": {"a": 3.497}, "sites": [["Ni", "3c", 0, 0.5, 0.5], ["Cu", "1a", 0, 0, 0]], "relaxed_in": "r²SCAN", "starting_structure": "an ordered model of a disordered alloy, made by putting other elements into a structure from the Materials Project or the Crystallography Open Database and relaxing it with the learned potential PET-OMat"}, "ground_state": {"method": "r²SCAN", "program": "dft", "energy_above_hull_meV_per_atom": 54, "magnetic_order": "ferromagnetic"}, "notes_on_the_results": {"notes": ["The conductivity would be 49% higher without four-phonon scattering, and 10% lower in the relaxation-time approximation. The rise without four-phonon scattering is more than those collisions' share suggests, partly since it rests on modes with little other scattering, which are sampled coarsely.", "Our own correction for the longest sound waves, which phono3py's mesh samples poorly, gives 4% of the conductivity.", "A separate calculation of its harmonic spectrum, by frozen waves, found no imaginary mode at its own wavevectors.", "The remaining notes are on the crystal's structure and ground state.", "Another structure of this formula, one from Alexandria in space group R-3m, lies 28 meV per atom below the crystal."]}, "run_times": {"this_property": ["Drawing of randomly displaced supercells: 1 s on 4 vCPUs (AMD EPYC).", "r²SCAN single point, 76 runs (spin-polarised): from 18 s (16 atoms, 4×4×4 k-mesh) to 3.3 min (32 atoms, 4×4×4 k-mesh) on 16 vCPUs, summing to 77 min.", "phono3py and FourPhonon, phonon Boltzmann transport with three-phonon scattering and randomly sampled four-phonon processes, after a fit of force constants to given forces (4 atoms, 3,375 three-phonon q-points): 91 s on 16 vCPUs (Intel Xeon).", "Together these used 21 vCPU-hours."]}}